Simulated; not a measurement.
{"formula": "CuV4O11", "space_group": "Cm", "property": "band gap and magnetic moments under pressure", "method": {"name": "r²SCAN, from cells of slightly less and more volume with the shape and atoms relaxed, at 0 K", "program": "dft", "known_error": "In our tests of r²SCAN on nine mostly stiff crystals without moments, the gap's dE/d ln V was on average 1.0 eV from the measured one and its dE/dP 7 meV per GPa, though a soft crystal's error per GPa can be many times that, and those tests say nothing of a magnet's slopes."}, "notes": ["The remaining notes are on the crystal's structure and ground state.", "r²SCAN can choose the wrong magnetic order, or give one to a crystal that really has none."], "caution": "Some of these results are doubtful; see the notes after them.", "values": {"gap_slope_with_pressure_meV_per_GPa": -9.7, "gap_slope_with_log_volume_eV": 0.57, "least_direct_gap_slope_with_log_volume_eV": 0.36, "log_moment_slope_with_log_volume": 0.12, "hydrostatic_bulk_modulus_GPa": 58.4}, "structure": {"cell": {"a": 15.098, "b": 3.519, "c": 7.192, "beta": 105.97}, "sites": [["Cu", "2a", 0, 0, 0], ["V", "2a", 0.1112, 0, 0.667], ["V", "2a", 0.3372, 0, 0.6906], ["V", "2a", 0.6725, 0, 0.3565], ["V", "2a", 0.8771, 0, 0.3373], ["O", "2a", 0.0049, 0, 0.5219], ["O", "2a", 0.0957, 0, 0.8857], ["O", "2a", 0.1893, 0, 0.4347], ["O", "2a", 0.2622, 0, 0.8146], ["O", "2a", 0.3767, 0, 0.4111], ["O", "2a", 0.4421, 0, 0.8529], ["O", "2a", 0.5734, 0, 0.1948], ["O", "2a", 0.6391, 0, 0.6125], ["O", "2a", 0.7538, 0, 0.2234], ["O", "2a", 0.828, 0, 0.601], ["O", "2a", 0.9155, 0, 0.147]], "relaxed_in": "r²SCAN", "starting_structure": "a calculated one from the Materials Project"}, "ground_state": {"method": "r²SCAN", "program": "dft", "energy_above_hull_meV_per_atom": 33, "band_gap_eV": 1.05, "magnetic_order": "ferromagnetic", "kind_of_order_is_decided_in_this_method": false}, "notes_on_the_results": {"notes": ["With 2% less and more volume (steps of 0.02 in ln V), and the shape and atoms relaxed, in the same magnetic order, the pressure changes by +1.28 and −1.06 GPa, which is a bulk modulus of 58.4 GPa. Each 1% of volume changes a by 0.21%, b by 0.08% and c by 0.49%, and the angles too.", "The r²SCAN gap changes by −15 meV when squeezed and by +7 meV when stretched, so dE/d ln V is 0.57 eV and dE/dP is −9.7 meV per GPa. The two sides differ, so that slope is rough.", "The least direct gap changes by −11 meV when squeezed and by +3 meV when stretched, so its dE/d ln V is 0.36 eV and its dE/dP is −6.1 meV per GPa. The two sides differ, so that slope is rough.", "The integral of the spin density's size, which is 0.07 μB per atom, changes by −0.22% when squeezed and by +0.25% when stretched, so d ln m/d ln V is 0.12. The net moment doesn't change.", "Its elastic constants didn't settle whether the structure is mechanically stable, and these results are for it with its symmetry kept.", "A slope of under 1 eV in the volume is within the method's error, so even its sign is unsure.", "The remaining notes are on the crystal's structure and ground state.", "The magnetic order is undecided, since the lowest states are too close to rank with confidence.", "Without a U, the gap in r²SCAN of a compound with moments on an open d shell can be several times too narrow."]}, "run_times": {"this_property": ["r²SCAN relaxation in a fixed cell, 7 runs (16 atoms, 240 k-points, spin-polarised): from 23 s (1 step) to 94 s (8 steps) on 16 vCPUs (AMD EPYC), summing to 8.2 min.", "r²SCAN single point with band energies, 3 runs (16 atoms, 240 k-points, spin-polarised): from 22 s (bands at 52 k-points) to 28 s (bands at 51 k-points) on 16 vCPUs (AMD EPYC), summing to 76 s.", "Together these used 2.5 vCPU-hours."]}}